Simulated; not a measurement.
{"formula": "Sr2Pd3Ge", "space_group": "R-3m", "property": "optical response and colour of a metal", "method": {"name": "r²SCAN", "program": "dft", "known_error": "In our tests on 21 metals, its reflectance near 633 nm missed the measured one by 4 percentage points in the median, but by 19 to 28 in copper, TiN and AuAl₂, and in an earlier test by 38 in VN."}, "notes": ["The spectrum is that of independent particles, without local fields or spin–orbit coupling. The free electrons' damping isn't calculated, but taken as 0.1 eV. The transitions between bands are smeared by 0.1 eV, and their lifetimes, which would smooth peaks and dips, are left out.", "A reflectance is a flat surface's at normal incidence, and the colour is that of its mirror reflection in daylight. They and ε are means over polarisations. The film is free-standing and has that mean ε, and the sunlight is AM1.5G. The sphere is far smaller than the wavelength, and a value for a range is a mean over photon energy.", "The lowest plasmon is taken as the first energy at which ε₁ rises through zero with an ε₂ under 2, or under 5 if that zero is sharp. The strongest peak of energy loss can lie far higher. Over 8 eV ε₁ often grazes zero, so the plasmon can be many eV wide, and another zero could have counted. Its energy hasn't been tested against measurement."], "values": {"unscreened_plasma_energy_of_free_electrons_eV": 4.22, "least_unscreened_plasma_energy_over_polarisations_eV": 3.57, "polarisation_of_plasmon_and_onset": "along c", "lowest_plasmon_eV": 11.17, "interband_onset_eV": null, "reflectance_percent": {"450 nm": 50, "550 nm": 55, "633 nm": 61, "650 nm": 61}, "permittivity_at_633_nm": {"ε1": -5.8, "ε2": 14}, "interband_ε2": {"0.5 eV": 39, "0.75 eV": 45, "1 eV": 42, "1.25 eV": 24, "1.5 eV": 16, "2 eV": 13, "3 eV": 7.2, "5 eV": 5.9}, "plasmonic_quality_−ε1/ε2_at_633_nm": 0.43, "colour_CIELAB": {"L*": 79, "a*": 3, "b*": 6, "C*": 7}, "sunlight_absorbed_by_an_opaque_piece_percent": 41, "daylight_through_a_10_nm_film_percent": 37, "width_of_hyperbolic_range_eV": 0.0, "absorption_of_a_small_sphere_in_water_um2_per_um3": {"400 to 700 nm": 25, "700 to 1350 nm": 6.5}, "mean_interband_ε2_from_800_to_2500_nm": 34}, "structure": {"cell": {"a": 5.766, "c": 12.725}, "sites": [["Sr", "6c", 0, 0, 0.3727], ["Pd", "9d", 0.5, 0, 0.5], ["Ge", "3a", 0, 0, 0]], "relaxed_in": "r²SCAN", "starting_structure": "a calculated one from the Alexandria database"}, "ground_state": {"method": "r²SCAN", "program": "dft", "energy_above_hull_meV_per_atom": 38, "magnetic_order": "none"}, "notes_on_the_results": {"notes": ["The free electrons' plasma energy is 4.22 eV (3.6 across c and 5.3 along c). The plasmon is given for light polarised along c, where the crystal conducts best. That polarisation's ε₁ first rises through zero at 4.35 eV, but with an ε₂ of 5.8 that is too damped to count as a plasmon. The lowest zero that is sharp, or has little loss, is the plasmon at 11.17 eV.", "Up to 8 eV, the mean ε₂ of the transitions between bands has a local peak of 50 at 0.8 eV. For light polarised along c, the ε₂ of the transitions between bands is already over 1 at 0.3 eV, the lowest energy that is looked at, so no onset is given. A clear window, in which it stays under 1 just above the plasmon, is looked for only where the plasmon lies under 5 eV.", "At 633 nm, by axis, ε is −0.89 + 16i across c and −16 + 8.8i along c. Depending on the polarisation, it reflects 51% across c and 79% along c, a contrast of 28 points.", "The absorption of a small sphere of it in water has no strong, clear peak between 0.5 and 5 eV, but rises to 73 μm² per μm³ by 5 eV. The sphere's plasmon needs ε₁ near −3.5 and a small ε₂.", "From 3.55 eV to 4.35 eV, ε₁ is negative for one polarisation and positive for another, and that is the widest of several such stretches. But to count as hyperbolic it has to be larger in size than ε₂ in both, and no such range is 0.05 eV wide. Within that stretch it comes nearest at 3.68 eV, where ε is 0.48 + 6.0i across c and −0.48 + 5.8i along c."]}, "run_times": {"this_property": ["r²SCAN single point with independent-particle optics (6 atoms, 8×8×8 k-mesh, 106 bands, k·p interpolation between the k-points): 83 s on 4 vCPUs (AMD EPYC)."]}}